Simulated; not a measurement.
{"formula": "Tb3Ir2Ge3", "space_group": "Cmcm", "property": "Mössbauer parameters", "of": {"nucleus": "193Ir"}, "method": {"name": "r²SCAN", "program": "our DFT code", "known_error": "These runs use's own PAW data, which differ from the ground state's."}, "notes": ["Spin–orbit coupling is left out, which can move the gradients at and beside Ir. In our tests it moved some heavy elements' by next to nothing, and Bi's in Bi₂Se₃ by over half.", "The remaining notes are on the crystal's structure and ground state.", "Tb is calculated as trivalent, with its 4f electrons held in the core, so their moment and levels are left out. Its PAW file is pslibrary's, regenerated with an added f projector that was set by agreement with VASP.", "The ground state's values with spin–orbit coupling are our DFT code's without it, plus the changes that VASP finds in r²SCAN, since our DFT code can't add it with our PAW files that hold 4f electrons in the core."], "structure": {"cell": {"a": 4.298, "b": 10.496, "c": 14.32}, "sites": [["Tb", "4c", 0, 0.1414, 0.25], ["Tb", "8f", 0, 0.4149, 0.1098], ["Ir", "8f", 0, 0.3001, 0.6022], ["Ge", "4c", 0, 0.8414, 0.25], ["Ge", "8f", 0, 0.1254, 0.0353]], "relaxed_in": "r²SCAN", "starting_structure": "a calculated one from the Materials Project"}, "values": {"sites": {"Ir": {"isomer_shift_mm_per_s": 0.51, "quadrupole_splitting_mm_per_s": 4.12, "Vzz_1e21_V_per_m2": 26.7, "asymmetry": 0.08, "Vzz_axis": "towards a neighbouring Ge"}}}, "ground_state": {"method": "r²SCAN", "program": "our DFT code", "energy_above_hull_meV_per_atom": 3, "magnetic_order_without_4f_moments": "none"}, "notes_on_the_results": {"notes": ["The parameters are for atoms at rest. Velocities are for the γ ray of 73 keV. The splitting has the sign of eQVzz, for the ground level's tabulated quadrupole moment Q of +751 mb (Stone, IAEA, INDC(NDS)-0833, 2021).", "By Löwdin's projections in our DFT code, Ir's d orbitals hold 8.08 electrons, and dxy + dx²−y² − (dxz + dyz)/2 − dz² is −0.03, with z along the axis of Vzz. These counts move charge from anions to cations, so they compare only between sites with like neighbours, and to about 0.03 electron. A positive imbalance makes Vzz more positive, but uneven p orbitals, which aren't counted, often outweigh it.", "The isomer shift is against Ir metal, from the density at the nucleus by a straight line that is fitted to the measured shifts of 7 sites. So few sites make the known error itself unsure, and five of them are complex ions, which we calculated in salts of our own choice. Any hyperfine field from the 4f moments of Tb is left out."]}, "run_times": {"this_property": ["Our DFT code, r²SCAN single point with electric field gradients (16 atoms, 648 k-points): 2.8 min on 4 vCPUs (Intel Xeon).", "Our DFT code, r²SCAN single point with electric field gradients on a coarser k-mesh as a check (16 atoms, 288 k-points): 1.9 min on 4 vCPUs (Intel Xeon).", "Our DFT code, r²SCAN single point (16 atoms, 288 k-points): 21 s on 16 vCPUs (AMD EPYC).", "Together these used 24 vCPU-minutes."]}}